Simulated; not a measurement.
{"title": "Re dissolved in HfN", "series": ["Guests in HfN, between the sites", "Guests in HfN, on the Hf site", "Re in conducting nitrides, between the sites", "Re in conducting nitrides, on a metal's site"], "method": "Plane-wave PAW DFT in our DFT code, in a neutral periodic cell of the ideal crystal, of fixed size, at 0 K, with no zero-point energy or spin–orbit coupling. The learned potential PET-OMat-S 1.0 proposed starting structures, and gives none of the values. r²SCAN relaxed them with quicker settings: a 2×2×2 k-mesh, a smearing of 0.2 eV, coarser grids, larger cores for a host's late metals, and plane waves that fade out around 390 eV. r²SCAN's energies are single points at those structures, on a 6×6×6 mesh (interpolated from a coarser one) with that cutoff at 510 eV and a search for lower electronic and magnetic states, and are extrapolated from a smearing of 0.1 eV to none. PBEsol, RPBE and optB86b-vdW gave single points on the coarse mesh, with spin only where r²SCAN has moments and with those structures stretched to each one's own lattice, and take r²SCAN's correction for the mesh. As a second code, VASP repeated r²SCAN's single points on the coarse mesh, at 600 eV and with its own PAW datasets, and takes the same correction. It's left out where its run seems to have lost the guest's moment, or didn't converge.", "definitions": "A solution energy is that of putting one guest atom in the crystal, and is positive where that costs energy. The guest comes from hexagonal close-packed Re. A removed host atom goes to a reservoir at either of two limits. Each is where the host meets that pure element (hexagonal close-packed Hf; N₂ gas) or, if that comes first, where the other element's vacancies cost nothing. Each method has its own limits, which are named as in r²SCAN. These are outer bounds, which ignore antisites, the host's other compounds and any that the guest would form. A relaxation volume is by how much the defect would swell a free crystal, from the cell's pressure. The strain energy is roughly what that swelling would take off the solution energy, and hasn't been taken off. A route's highest saddle includes the making of any vacancy, and so is its activation energy in equilibrium, along its easiest direction. Routes and sites that aren't listed aren't compared, and may be lower.", "known_errors": "These solution energies haven't been checked against measurements. Interstitials' barriers in compounds haven't been checked against measurements. In compounds, activation energies were on average 51% off the measured ones, and 9 of 10 were too high. That misses our mark for the values. In tests, a final mesh 1.6 times as dense moved 9 solution energies by 0.03 eV on average (0.9% of their size, and 0.06 eV at most). Cells of twice the size moved 15 solution energies by 0.05 eV on average (1.4% of their size, and 0.19 eV at most). VASP in our DFT code's place moved 9 solution energies by 0.01 eV on average (0.3% of their size, and 0.03 eV at most).", "host": {"name": "HfN", "structure": "rock salt", "space_group": "Fm-3m (225)", "r²SCAN lattice constants, Å": [4.526, 4.526, 4.526], "r²SCAN bulk modulus, GPa": 282, "supercell": "128 sites, at least 12.8 Å from their images", "formation energy, eV per atom": {"r²SCAN": -1.88, "PBEsol": -1.88, "RPBE": -1.46, "optB86b-vdW": -1.88, "r²SCAN in VASP": -1.92}, "r²SCAN mean Bader charges, e": {"Hf": 2.02, "N": -2.02}, "r²SCAN chemical potentials, in eV from the pure elements'": {"Hf-rich (where N vacancies cost nothing)": {"Hf": -0.43, "N": -3.33}, "N-rich (where Hf vacancies cost nothing)": {"Hf": -1.31, "N": -2.44}}}, "sites": {"on the Hf site": {"solution energy, eV": {"against pure Hf": {"r²SCAN": 4.62, "PBEsol": 4.72, "RPBE": 4.48, "optB86b-vdW": 4.63, "r²SCAN in VASP": 4.69}, "Hf-rich (where N vacancies cost nothing)": {"r²SCAN": 4.19, "PBEsol": 4.37, "RPBE": 4.11, "optB86b-vdW": 4.31, "r²SCAN in VASP": 4.28}, "N-rich (where Hf vacancies cost nothing)": {"r²SCAN": 3.3, "PBEsol": 2.47, "RPBE": 3.34, "optB86b-vdW": 2.65, "r²SCAN in VASP": 3.26}}, "agreement": "r²SCAN, PBEsol, RPBE and optB86b-vdW put its value against pure Hf from 4.48 to 4.72 eV, a spread of 5% of r²SCAN's value.", "in r²SCAN": {"guest's nearest atoms' distances, Å": {"N": [2.29, 2.29, 2.29, 2.29, 2.29, 2.29]}, "guest's Bader charge, e": 0.92, "guest's Bader volume, Å³": 14.7, "guest's moment, μB": 0.0, "relaxation volume, Å³": -3.0, "those distances in the perfect crystal, Å": {"N": [2.26, 2.26, 2.26, 2.26, 2.26, 2.26]}, "guest's distance from the site, Å": 0.01, "largest move of a host atom, Å": 0.06, "strain energy of the fixed cell, eV": 0.01, "atoms around the guest (x y z from it, Å)": "N -2.29 -0.01 0.00; N 0.00 -0.01 -2.29; N 0.01 2.29 0.01; N 0.00 -2.29 0.00; N 0.01 0.00 2.29; N 2.29 0.00 0.01; Hf -2.23 2.23 0.00; Hf 0.01 2.23 -2.23; Hf -2.23 0.00 2.24; Hf -2.23 0.00 -2.24; Hf 2.24 0.00 -2.23; Hf -2.23 -2.24 0.00; Hf 0.01 -2.24 2.24; Hf 0.00 2.24 2.24; Hf 0.01 -2.24 -2.24; Hf 2.24 -2.24 0.00; Hf 2.25 2.24 0.00; Hf 2.25 0.00 2.24"}}, "added, as an interstitial": {"solution energy, eV": {"r²SCAN": 10.83, "PBEsol": 11.09, "RPBE": 10.37, "optB86b-vdW": 10.83, "r²SCAN in VASP": 10.93}, "agreement": "r²SCAN, PBEsol, RPBE and optB86b-vdW put it from 10.37 to 11.09 eV, a spread of 7% of r²SCAN's value.", "in r²SCAN": {"form": "The guest lies off the sites, 1.16 Å from the nearest. Empty or shared site: Hf (1.2 Å from the guest). An atom of Hf (2.3 Å from the guest) lies off the sites, 2.06 Å from an atom of N.", "guest's nearest atoms' distances, Å": {"N": [2.04, 2.04, 2.04], "Hf": [2.27, 2.56, 2.56, 2.56]}, "guest's Bader charge, e": -0.09, "guest's Bader volume, Å³": 15.5, "guest's moment, μB": 0.0, "relaxation volume, Å³": 26.4, "atoms around the guest (x y z from it, Å)": "N 0.61 0.61 -1.85; N -1.85 0.61 0.61; N 0.61 -1.85 0.61; Hf 1.31 1.31 1.31; Hf -1.74 0.70 -1.74; Hf 0.70 -1.74 -1.74; Hf -1.74 -1.74 0.70; N -1.66 -1.66 -1.66; Hf -1.52 2.85 0.65; Hf -1.52 0.65 2.85; Hf 2.85 0.65 -1.52; Hf 2.85 -1.52 0.65; Hf 0.65 2.85 -1.52; Hf 0.65 -1.52 2.85; N 0.74 3.21 0.74; N 3.21 0.74 0.74; N 0.74 0.74 3.21", "strain energy of the fixed cell, eV": 0.42}}}, "compared": {"Hf-rich (where N vacancies cost nothing)": {"lowest of these sites": {"r²SCAN": "Hf site", "PBEsol": "Hf site", "RPBE": "Hf site", "optB86b-vdW": "Hf site", "r²SCAN in VASP": "Hf site"}, "each route's highest saddle over the guest on its lowest site, eV": {"as an interstitial": {"r²SCAN": 7.81, "PBEsol": 7.95, "RPBE": 7.3, "optB86b-vdW": 7.66, "r²SCAN in VASP": 7.83}, "by Hf vacancies": {"r²SCAN": 4.23, "PBEsol": 5.45, "RPBE": 3.75, "optB86b-vdW": 5.1, "r²SCAN in VASP": 4.41}}, "lowest of these routes": {"r²SCAN": "by Hf vacancies", "PBEsol": "by Hf vacancies", "RPBE": "by Hf vacancies", "optB86b-vdW": "by Hf vacancies", "r²SCAN in VASP": "by Hf vacancies"}}, "N-rich (where Hf vacancies cost nothing)": {"lowest of these sites": {"r²SCAN": "Hf site", "PBEsol": "Hf site", "RPBE": "Hf site", "optB86b-vdW": "Hf site", "r²SCAN in VASP": "Hf site"}, "each route's highest saddle over the guest on its lowest site, or in a pair with a vacancy where that lies lower, eV": {"as an interstitial": {"r²SCAN": 8.93, "PBEsol": 10.13, "RPBE": 8.32, "optB86b-vdW": 9.58, "r²SCAN in VASP": 9.07}, "by Hf vacancies": {"r²SCAN": 3.58, "PBEsol": 3.83, "RPBE": 3.24, "optB86b-vdW": 3.7, "r²SCAN in VASP": 3.62}}, "such a pair's depth under the lowest site, with its vacancy paid for and with no clusters, eV": {"on Hf sites": {"r²SCAN": 0.23, "PBEsol": 0.28, "RPBE": 0.25, "optB86b-vdW": 0.26, "r²SCAN in VASP": 0.23}}, "lowest of these routes": {"r²SCAN": "by Hf vacancies", "PBEsol": "by Hf vacancies", "RPBE": "by Hf vacancies", "optB86b-vdW": "by Hf vacancies", "r²SCAN in VASP": "by Hf vacancies"}}}, "run_times": ["r²SCAN relaxation of the perfect supercell, in our DFT code (128 atoms): 129 s on 16 vCPUs (AMD EPYC).", "r²SCAN single points at the full cutoff, on the fine mesh with a search for lower electronic states, and on the coarse mesh, in our DFT code, 4 runs (128 to 129 atoms): 49 to 59 s each on one H100.", "single points in PBEsol, RPBE, optB86b-vdW, in our DFT code (128 atoms): 206 s on 8 vCPUs (AMD EPYC).", "relaxations of a reference crystal or molecule in each functional, in our DFT code, 8 runs (2 atoms): 7 to 22 s each on 8 vCPUs (AMD EPYC).", "a search for single sites' forms with the learned potential PET-OMat-S 1.0, which only proposes structures (128 atoms): 78 s on 4 vCPUs (AMD EPYC).", "r²SCAN relaxations of one site, in our DFT code (128 atoms): 598 s on 8 vCPUs (AMD EPYC 9755).", "single points in PBEsol, RPBE, optB86b-vdW, in our DFT code, 2 runs (128 to 129 atoms): 14 to 25 s each on one H100.", "a search for forms and paths with the learned potential PET-OMat-S 1.0, which only proposes structures (129 atoms): 1,052 s on 8 vCPUs (AMD EPYC).", "a stretch of the search for the lowest path, which is many r²SCAN relaxations and elastic bands, in our DFT code (129 atoms): 169 s on one H100."]}